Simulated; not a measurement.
{"formula": "La2BiO2", "space_group": "I4/mmm", "property": "electron–phonon coupling and superconductivity", "method": {"name": "An attempt at harmonic phonons and their coupling to the electrons by linear response in r²SCAN, without spin–orbit coupling, and then at the isotropic Eliashberg equations, with an assumed μ* of 0.13, the conventional value (arXiv:cond-mat/9604124), which we take at the phonons' root mean square energy", "program": "dft", "known_error": "In our tests, several metals that have been made had an imaginary phonon in PBEsol, and of the 48 that didn't, three had one in r²SCAN."}, "notes": ["The DFT code relaxed the crystal again in r²SCAN, where its volume is the same. Linear response gave its harmonic phonons and their coupling to the electrons, on a mesh that stands for a supercell 11 Å wide. The electrons' smearing of 0.4 eV, with which the phonons were calculated, can hide a weak charge-density wave. For the sums over the Fermi surface, the phonons and their coupling were interpolated onto a much denser mesh.", "Spin–orbit coupling is left out, which may matter with Bi."], "caution": "Some of these results are doubtful; see the notes after them.", "structure": {"cell": {"a": 4.077, "c": 14.239}, "sites": [["La", "4e", 0, 0, 0.3353], ["Bi", "2a", 0, 0, 0], ["O", "4d", 0, 0.5, 0.25]], "relaxed_in": "r²SCAN", "starting_structure": "a calculated one from the Materials Project"}, "values": {"electron_phonon_coupling_lambda": null, "superconducting_temperature_K": null}, "ground_state": {"method": "r²SCAN", "program": "dft", "energy_above_hull_meV_per_atom": 0, "magnetic_order": "none"}, "notes_on_the_results": {"notes": ["No value is given. In r²SCAN it has an imaginary harmonic phonon, of 2.8i meV at q = (0.2, 0, 1) in the reciprocal axes of the cell that is given. The crystal may distort, or be held by its atoms' own motion, or the functional may be wrong. A mode this small can also come from too few k-points. In that phonon, Bi has 69% of the atoms' mean square displacement, La 18% and O 14%. That displacement is 70% in the plane of a and b and 30% along c. Of the mean square motion between Bi and its nearest neighbours (La and Bi), 38% is along the bonds and the rest across them. The run stops at the first phonon past about 2.5i meV, so any that it hadn't reached may be more strongly imaginary. There were 2 runs, in which the phonons' mesh, the k-points and the Fermi surface's mesh stood for supercells of the following widths. At 11, 34 and 90 Å, some phonons came out imaginary between the calculated wavevectors, and λ was 0.58. At 14, 28 and 114 Å, a calculated phonon was imaginary, at 2.8i meV. The last run that gave numbers is the one at 11, 34 and 90 Å.", "The run's numbers follow all the same. They may be far off.", "Coupling: λ = 0.58, with 0.15 states per eV per atom at r²SCAN's Fermi level. The phonons that couple have a logarithmic mean of 4.3 meV and a root mean square of 6.9 meV, so λ⟨ω²⟩ = 28 meV². That product goes inversely as the mass of the atoms that move, so it weighs light atoms most, and compares the strength of scattering only between crystals of like masses. The highest phonon is 65.6 meV.", "Phonons under 4.1 meV give half of λ. By wavevector, the 19% of the zone that couples most strongly gives half. The three lowest of the 15 branches give 96%. By the atoms that move, La gives 0.06, Bi gives 0.52 and O gives 0.01.", "Transition: the isotropic Eliashberg equations give 0.71 K with an assumed repulsion of μ* = 0.13 at the phonons' root mean square energy, 1.0 K with 0.10 and 0.46 K with 0.16. McMillan's formula gives 0.74 K, and Allen and Dynes's 0.76 K.", "The anisotropic equations, which let the gap vary over the Fermi surface as it can in a clean crystal, and follow the density of states away from the Fermi level, give 0.78 K. At a quarter of that temperature, the middle 90% of the states at the Fermi level have gaps of 0.073 to 0.139 meV, a spread of 58% of their mean. With a transition under 1 K, that spread is unsure, and isn't among the values.", "The coupling makes the electrons 1 + λ = 1.58 times as heavy, and with that their heat capacity over the temperature is γ = 2.88 mJ/(mol K²) per formula unit. The bands alone give a plasma energy of E = 4.1 eV and a Fermi speed of v = 1.00 × 10⁶ m/s, in the mean over directions. Without defects, the London penetration depth is then ħc√(1 + λ)/E = 60 nm. Mitrović's fit gives a superconducting gap of Δ = 0.109 meV for the isotropic transition, and so a coherence length of ħv/(πΔ(1 + λ)) = 1220 nm.", "With an eighth of the points on the mesh for the Fermi surface, λ comes out 3% lower, and the transition 0.1 K lower. The full mesh's density of states is within 3% of the converged one. These numbers are from the run at 11, 34 and 90 Å. The phonons were calculated directly at none of the wavevectors that would double the primitive cell, so an instability there could be missed. The usual correction of the interpolated phonons, from the Fermi surface's mesh, couldn't be had, so they are interpolated plainly, which can put λ a fifth or more off."]}, "run_times": {"this_property": ["r²SCAN single point, 2 runs (5 atoms): 6 s (72 k-points) and 13 s (800 k-points) on 4 vCPUs (AMD EPYC).", "r²SCAN relaxation (5 atoms, 400 k-points, 3 steps): 12 s on 4 vCPUs (AMD EPYC).", "r²SCAN DFPT electron–phonon coupling with its ground state, Boltzmann resistivity and Eliashberg equations (5 atoms, 243 k-points, 9-point q-mesh, 4,608-point fine k- and q-mesh): 8.6 min on 16 vCPUs (AMD EPYC).", "r²SCAN DFPT electron–phonon coupling with its ground state, Boltzmann resistivity and Eliashberg equations, stopped early after an imaginary phonon (5 atoms, 200 k-points, 25-point q-mesh): 4.2 min on 16 vCPUs (AMD EPYC).", "Together these used 3.5 vCPU-hours."]}}